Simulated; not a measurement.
{"formula": "Pr5Si3N9", "space_group": "Cmce", "property": "refractive index and optical absorption", "method": {"name": "r²SCAN by independent particles, moved to HSE06's gap, without excitons, local fields, phonons or spin–orbit coupling", "program": "our DFT code", "known_error": "We have no test with 4f electrons held in the core, and in our tests on 54 other crystals with direct gaps over 1.2 eV, it missed the refractive index measured below the gap by 3% on average."}, "notes": ["The 4f electrons of Pr are held in the core, so every transition from or to them is missing, and the real crystal can absorb light below these onsets.", "The onsets share the error of HSE06's gap. In our tests on six semiconductors with 4f electrons in the core, HSE06's gap was narrower than the measured one, mostly an edge of absorption, by 0.35 eV on average and by up to 0.6.", "Coordinates of k are in the reciprocal axes of the conventional cell.", "The remaining notes are on the crystal's structure and ground state.", "Pr is calculated as trivalent, with its 4f electrons held in the core, so their moment and levels are left out. Its PAW file is pslibrary's, regenerated with an added f projector that was set by agreement with VASP.", "The gap in r²SCAN is usually too narrow, but the 4f levels that are left out, above all Pr's and Tb's, can really lie inside a wide gap, and make the real one narrower still."], "structure": {"cell": {"a": 10.598, "b": 11.341, "c": 15.949}, "sites": [["Pr", "8d", 0.2059, 0, 0], ["Pr", "8f", 0, 0.0059, 0.388], ["Pr", "8f", 0, 0.0134, 0.8347], ["Pr", "16g", 0.2101, 0.2423, 0.6307], ["Si", "8e", 0.25, 0.0367, 0.25], ["Si", "8f", 0, 0.226, 0.2744], ["Si", "8f", 0, 0.2397, 0.4826], ["N", "8f", 0, 0.1359, 0.0471], ["N", "8f", 0, 0.1598, 0.7048], ["N", "8f", 0, 0.2251, 0.8763], ["N", "16g", 0.125, 0.133, 0.2584], ["N", "16g", 0.1314, 0.1471, 0.4985], ["N", "16g", 0.2376, 0.0347, 0.8456]], "relaxed_in": "r²SCAN", "starting_structure": "a measured one from the Crystallography Open Database"}, "values": {"refractive_index_at_long_wavelengths": 2.54, "electronic_permittivity": 6.44, "refractive_index_at_589_nm": 2.68, "refractive_index_at_589_nm_by_polarisation": {"along a": 2.64, "along b": 2.75, "along c": 2.66}, "birefringence_at_long_wavelengths": 0.081, "birefringence_at_589_nm": 0.109, "abbe_number": null, "onset_of_direct_absorption_at_1_per_μm_eV": 3.01, "onset_above_band_gap_eV": 0.32, "onset_of_direct_absorption_at_10_per_μm_eV": 3.4, "direct_absorption_at_589_nm_per_μm": 0, "efficiency_of_an_ideal_solar_cell_0.5_μm_thick_by_direct_absorption_percent": 4.7}, "ground_state": {"method": "r²SCAN", "program": "our DFT code", "energy_above_hull_meV_per_atom": 0, "magnetic_order_without_4f_moments": "none"}, "notes_on_the_results": {"notes": ["Every transition is moved up by 0.62 eV, which makes the least direct gap 2.69 eV, as in HSE06. That is also its band gap.", "The transition across r²SCAN's least direct gap, at the zone-boundary point k = (0, 1, 0), is forbidden or nearly so: its Kane energy 2|p|²/m is under 0.01 eV. The first transition at that point whose mean Kane energy is 1 eV or more lies 0.77 eV higher.", "Direct absorption that is under 1 per μm, but can still matter in a thick piece, begins at the least direct gap of 2.69 eV.", "Some polarisation reaches 1 per μm at 2.98 eV, and at 3.10 eV all of them do, a spread of 0.12 eV. By axis, it is first reached at 3.10 eV along a, 3.03 eV along b and 2.98 eV along c.", "Up to 10 eV, the mean ε₂, smoothed by 0.1 eV, has a peak of 7.7 at 7.4 eV.", "The mean index rises by 0.1345 from 656 to 486 nm, for an Abbe number of 12.5, which doesn't count, since the crystal absorbs at or near those wavelengths.", "Sunlight (AM1.5G) offers 4.1 mA/cm² above the band gap of 2.69 eV, of which a film 500 nm thick on a mirror, with no reflection at its front, absorbs 2.1. With only the radiative loss of a perfect absorber with that gap, a film's efficiency would be 4.7%."]}, "run_times": {"this_property": ["Our DFT code, HSE06 single point with band energies (68 atoms, 8 k-points, bands at 4 k-points): 8.7 min on 32 vCPUs (AMD EPYC).", "Our DFT code, r²SCAN single point with independent-particle optics (68 atoms, 18 k-points, 527 bands, k·p interpolation between the k-points): 2.4 min on 16 vCPUs (AMD EPYC).", "Our DFT code, r²SCAN single point with independent-particle optics (68 atoms, 18 k-points, 1 k-point for the optics, 196 empty bands): 61 s on 16 vCPUs (AMD EPYC).", "Together these used 5.5 vCPU-hours."]}}